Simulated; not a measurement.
{"formula": "Y2IrPdAl4", "space_group": "Amm2", "property": "Mössbauer parameters", "of": {"nucleus": "193Ir"}, "method": {"name": "r²SCAN", "program": "dft", "known_error": "These runs use's own PAW data, which differ from the ground state's."}, "notes": ["Spin–orbit coupling is left out, which can move the gradients at and beside Ir. In our tests it moved some heavy elements' by next to nothing, and Bi's in Bi₂Se₃ by over half."], "structure": {"cell": {"a": 7.024, "b": 4.201, "c": 10.33}, "sites": [["Y", "2a", 0, 0, 0], ["Y", "2b", 0.5, 0, 0.131], ["Ir", "2a", 0, 0, 0.2783], ["Pd", "2b", 0.5, 0, 0.8519], ["Al", "4c", 0.1929, 0, 0.7197], ["Al", "4c", 0.3032, 0, 0.4123]], "relaxed_in": "r²SCAN", "starting_structure": "a calculated one from the Open Quantum Materials Database"}, "values": {"sites": {"Ir": {"isomer_shift_mm_per_s": 0.99, "quadrupole_splitting_mm_per_s": -1.21, "Vzz_1e21_V_per_m2": -7.48, "asymmetry": 0.55, "Vzz_axis": "along b"}}}, "ground_state": {"method": "r²SCAN", "program": "dft", "energy_above_hull_meV_per_atom": 28, "magnetic_order": "none"}, "notes_on_the_results": {"notes": ["The parameters are for atoms at rest. Velocities are for the γ ray of 73 keV. The splitting has the sign of eQVzz, for the ground level's tabulated quadrupole moment Q of +751 mb (Stone, IAEA, INDC(NDS)-0833, 2021).", "By Löwdin's projections in the DFT code, Ir's d orbitals hold 8.18 electrons, and dxy + dx²−y² − (dxz + dyz)/2 − dz² is −0.03, with z along the axis of Vzz. These counts move charge from anions to cations, so they compare only between sites with like neighbours, and to about 0.03 electron. A positive imbalance makes Vzz more positive, but uneven p orbitals, which aren't counted, often outweigh it.", "The isomer shift is against Ir metal, from the density at the nucleus by a straight line that is fitted to the measured shifts of 7 sites. So few sites make the known error itself unsure, and five of them are complex ions, which we calculated in salts of our own choice."]}, "run_times": {"this_property": ["r²SCAN single point with electric field gradients (8 atoms, 2,700 k-points): 2.1 min on 4 vCPUs (Intel Xeon).", "r²SCAN single point with electric field gradients on a coarser k-mesh as a check (8 atoms, 1,344 k-points): 76 s on 4 vCPUs (Intel Xeon).", "r²SCAN single point (8 atoms, 576 k-points): 29 s on 4 vCPUs (AMD EPYC).", "Together these used 15 vCPU-minutes."]}}